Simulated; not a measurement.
{"formula": "C9H24Cl2N2O", "space_group": "P-1", "property": "effective masses", "method": {"name": "r²SCAN+rVV10 without spin–orbit coupling or phonons, as the bare bands' conductivity masses, averaged over each edge's carriers at 300 K", "program": "The DFT code and BoltzTraP2 26.3.1"}, "notes": ["A carrier's mass is the harmonic mean over directions.", "The distance to the next band is the least at one k-point, among the states within 0.1 eV of the edge.", "Values are capped at 50 mₑ. A heavier mass is only rough, and the interpolation's noise can make it far too light.", "The remaining notes are on the crystal's structure and ground state.", "In a crystal of molecules, the gap in r²SCAN+rVV10 was typically 35 to 45% narrower than by G₀W₀ in our tests."], "caution": "Some of these results are doubtful; see the notes after them.", "structure": {"cell": {"a": 6.129, "b": 9.804, "c": 11.227, "alpha": 84.61, "beta": 87.54, "gamma": 83.34}, "sites": [["C", "2i", 0.0056, 0.279, 0.0204], ["C", "2i", 0.1192, 0.7945, 0.6458], ["C", "2i", 0.1792, 0.7568, 0.7756], ["C", "2i", 0.1947, 0.2907, 0.8227], ["C", "2i", 0.2282, 0.2852, 0.9561], ["C", "2i", 0.2608, 0.4357, 0.5751], ["C", "2i", 0.3284, 0.8532, 0.819], ["C", "2i", 0.336, 0.1753, 0.5832], ["C", "2i", 0.4039, 0.3077, 0.623], ["H", "2i", 0.0113, 0.7242, 0.6162], ["H", "2i", 0.0371, 0.8998, 0.6343], ["H", "2i", 0.0797, 0.7987, 0.0163], ["H", "2i", 0.0944, 0.6211, 0.9904], ["H", "2i", 0.0814, 0.3811, 0.7945], ["H", "2i", 0.1126, 0.1389, 0.1617], ["H", "2i", 0.0879, 0.431, 0.6013], ["H", "2i", 0.1291, 0.3052, 0.1855], ["H", "2i", 0.1259, 0.1989, 0.801], ["H", "2i", 0.1646, 0.1633, 0.6083], ["H", "2i", 0.2467, 0.9586, 0.8151], ["H", "2i", 0.2688, 0.7889, 0.5894], ["H", "2i", 0.2566, 0.6504, 0.7883], ["H", "2i", 0.2747, 0.4451, 0.4775], ["H", "2i", 0.3144, 0.5275, 0.6076], ["H", "2i", 0.3483, 0.4133, 0.0585], ["H", "2i", 0.3361, 0.1907, 0.984], ["H", "2i", 0.3786, 0.8231, 0.9105], ["H", "2i", 0.3518, 0.1792, 0.4857], ["H", "2i", 0.4763, 0.8524, 0.7615], ["H", "2i", 0.4406, 0.0853, 0.6212], ["H", "2i", 0.4246, 0.6833, 0.4049], ["H", "2i", 0.477, 0.3861, 0.7798], ["H", "2i", 0.4789, 0.7842, 0.2142], ["O", "2i", 0.3299, 0.4043, 0.9735], ["N", "2i", 0.0316, 0.2392, 0.1504], ["N", "2i", 0.4086, 0.3003, 0.7575], ["Cl", "2i", 0.2298, 0.9351, 0.1777], ["Cl", "2i", 0.3004, 0.4522, 0.2459]], "relaxed_in": "r²SCAN+rVV10", "starting_structure": "a measured one from the Crystallography Open Database"}, "values": {"electron_mass_mₑ": 1.6, "electron_masses_by_direction_mₑ": {"at 6° from [110]": 1.3, "at 31° from [1−1−1]": 1.5, "at 14° from [1−11]": 2.5}, "electron_density_of_states_mass_mₑ": 1.6, "effective_density_of_conduction_states_at_300_K_per_cm3": 5e+19, "conduction_bottom_at": "Γ", "distance_to_the_next_conduction_band_eV": 0.47, "hole_mass_mₑ": 15, "hole_masses_by_direction_mₑ": {"at 18° from a": 7.5, "at 19° from the normal to the ac plane": 15, "normal to the ab plane": "over 50"}, "hole_density_of_states_mass_mₑ": 14, "effective_density_of_valence_states_at_300_K_per_cm3": 1.3e+21, "valence_top_at": "Γ", "distance_to_the_next_valence_band_eV": 0.0}, "ground_state": {"method": "r²SCAN+rVV10", "program": "dft", "energy_above_hull_meV_per_atom": 89, "magnetic_order": "none"}, "notes_on_the_results": {"notes": ["Holes, whose edge lies at Γ: 7.45 mₑ at 18° from a, 14.8 at 19° from the normal to the ac plane and 310 normal to the ab plane, with a harmonic mean of 14.6. Their density-of-states mass, with all bands and valleys, is 13.8 mₑ. At the edge's own wavevector, the next band lies 0.06 eV lower. Among the states within 0.1 eV of the edge, that vertical distance falls to zero.", "The remaining notes are on the crystal's structure and ground state.", "Its volume ends 5% smaller than in the measured structure from which it began. The calculation leaves out thermal and zero-point expansion."], "on_the_method": {"known_error": "We have no test on crystals of molecules or on bands as narrow as its holes', whose masses depend strongly on the functional, and whose real carriers often hop as small polarons."}}, "run_times": {"this_property": ["r²SCAN+rVV10 single point with band energies, 6 runs (76 atoms, 16 k-points): from 7 s (bands at 1 k-point) to 98 s (bands at 320 k-points) on 16 vCPUs, summing to 5.3 min.", "BoltzTraP2, band interpolation and Boltzmann transport (76 atoms, 14 bands, 455 irreducible k-points): 7 s on 4 vCPUs (AMD EPYC).", "Together these used 86 vCPU-minutes."]}}